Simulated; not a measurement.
{"pair": "Be–In", "atomic_numbers": [4, 49], "series": ["Short-range repulsion between Be and another atom", "Short-range repulsion between In and another atom"], "about": "The energy of two neutral atoms as they're pushed together, over that of the separate atoms in the same method. It sets how an ion scatters and slows in plasma etching, sputtering and implantation. Each value is that of the lowest electronic state found with the nuclei at rest. A real collision can be too fast to stay in that state, and can eject electrons, and in a solid the neighbours change the last few eV.", "method": "All-electron calculations in PySCF, spin-unrestricted, with scalar relativity (spin-free X2C), Gaussian nuclei, density fitting and no spin–orbit coupling. The basis is Dyall's uncontracted all-electron triple-zeta one, to which we added even-tempered diffuse functions, and d and f functions in its gaps. It has no counterpoise correction. Of the functionals, r²SCAN is the main one, and only ωB97M-V has a term for dispersion.", "search": "At each distance r²SCAN searched the spins and the numbers of filled σ, π, δ and φ orbitals, in the like double-zeta basis, with real orbitals and the symmetry C2v. It moved one electron at a time, tried the neighbouring distances' configurations and orbitals, and tried opposite spins on the two atoms. The other methods ranked up to twelve of its configurations within 2 eV of its lowest, in that basis. Its own lowest few and each of theirs were then run in the triple-zeta basis, where each method gives its lowest. They all start from r²SCAN's orbitals, so they can miss a state that it puts higher or lacks, as where Hartree–Fock would part the two spins further, or slide into another of the same symmetry. No solution's stability was tested, so one may be a saddle point, and too high. For each free atom, up to eight within 2 eV were run in every method. A d-block atom was also run from every high-spin filling of its s and d orbitals, and of their hybrids. Under about 100 eV, Hartree–Fock then made a like search of its own for the pair, and gives the lower of its two results. MP2 and CCSD(T) weren't run on that search's states.", "correlated_methods": "CCSD(T) is unrestricted MP2 in the triple-zeta basis, plus the difference between CCSD(T) and MP2 in the double-zeta one, without its highest empty orbitals. For the pair it's the lowest over the configurations that are lowest in r²SCAN, ωB97M-V or MP2. A run with an amplitude over 0.6 has broken down, and isn't counted, for the pair or for an atom. CCSD(T) also needs the same Hartree–Fock determinant in both bases. So under 100 eV it isn't given where a jump in the difference between their MP2 correlation energies suggests otherwise, as at about 0.2% of points. MP2 and CCSD(T) correlate the outer 25 of the 53 electrons, and are given only at distances where a gap still lies between those and the rest. In MP2 tests of four heavy pairs that freeze shallow shells, that raised the repulsion by up to 4% at 20 to 110 eV, and by up to 16% at a few eV.", "formulas": "ZBL, Kr–C and Molière aren't calculations of this pair. They're the general screened Coulomb formulas that simulators of sputtering and implantation use, with the last two on Firsov's screening length, as in SDTrimSP's manual (Mutzke et al., report IPP 2019-02).", "numerical_checks": "A sample of 89 pairs was searched again, about twice as widely. Atoms with open d shells are the hardest to search, and there is one such atom in 39 of those pairs, and two in 14. Of the sample's 1845 distances, the second search was over 0.05 eV lower at 5 (at worst by 0.08 eV, for Mg–La at 2.2 Å, or 4% of its energy of 2.11 eV), and the first at 4 (at worst by 0.12 eV, for Br–Zr at 2 Å, or 7.1% of its energy of -1.67 eV). At 24 test geometries of 12 pairs, a much finer grid, exact integrals on the same density, and dropping fewer nearly dependent functions each moved r²SCAN's repulsion by at most 0.004 eV, and at most 0.7%.", "lab_check": "This sort of pair hasn't been checked against measurements, which we have only for pairs of noble gases. Pairs of noble gases missed our check against 26 curves of 14 pairs, which were fitted to the scattering of fast beams between 1954 and 1974, and mostly come from one review (Leonas, Sov. Phys. Usp. 15, 266 (1973)). At the middles of those curves, from 0.4 to 78 eV, r²SCAN's closest approach is off by a mean 5.4% (the mark was 5%, the signed mean is +3.7% and the worst 13%), CCSD(T)'s by 5.4% and the ZBL formula's by 9.7%. In its changes between pairs, of a mean 0.61 Å, r²SCAN is off by 21% (the mark was a third), with the right sign in 219 of the 222 over 0.1 Å.", "free_atoms_in_r²SCAN": {"Be": {"spin": 0, "highest_filled_level_eV": -5.75}, "In": {"spin": 1, "highest_filled_level_eV": -3.06}}, "energies_eV": [{"distance_Å": 0.125, "r²SCAN": 8974.5, "LDA": 8969.8, "PBE0": 8973.1, "ωB97M-V": 8974.6, "Hartree–Fock": 8976.1, "MP2": 8973.5, "CCSD(T)": 8974.0, "ZBL": 9272.1, "Kr–C": 9084.0, "Molière": 8699.2}, {"distance_Å": 0.15, "r²SCAN": 6532.0, "LDA": 6527.3, "PBE0": 6530.9, "ωB97M-V": 6532.3, "Hartree–Fock": 6534.1, "MP2": 6531.3, "CCSD(T)": 6531.8, "ZBL": 6729.2, "Kr–C": 6577.0, "Molière": 6309.6}, {"distance_Å": 0.2, "r²SCAN": 3879.4, "LDA": 3873.7, "PBE0": 3878.9, "ωB97M-V": 3880.3, "Hartree–Fock": 3884.7, "MP2": 3880.9, "CCSD(T)": 3881.5, "ZBL": 3894.4, "Kr–C": 3811.9, "Molière": 3683.9}, {"distance_Å": 0.25, "r²SCAN": 2474.9, "LDA": 2469.8, "PBE0": 2474.7, "ωB97M-V": 2475.7, "Hartree–Fock": 2480.5, "MP2": 2476.8, "CCSD(T)": 2477.4, "ZBL": 2446.2, "Kr–C": 2409.4, "Molière": 2365.5}, {"distance_Å": 0.3, "r²SCAN": 1634.8, "LDA": 1630.6, "PBE0": 1634.5, "ωB97M-V": 1635.2, "Hartree–Fock": 1638.5, "MP2": 1635.6, "CCSD(T)": 1636.0, "ZBL": 1623.2, "Kr–C": 1610.7, "Molière": 1620.3}, {"distance_Å": 0.35, "r²SCAN": 1118.5, "LDA": 1114.9, "PBE0": 1118.3, "ωB97M-V": 1118.9, "Hartree–Fock": 1121.3, "MP2": 1118.7, "CCSD(T)": 1119.1, "ZBL": 1121.5, "Kr–C": 1120.2, "Molière": 1161.9}, {"distance_Å": 0.4, "r²SCAN": 793.9, "LDA": 790.5, "PBE0": 793.7, "ωB97M-V": 794.3, "Hartree–Fock": 796.1, "MP2": 793.8, "CCSD(T)": 794.1, "ZBL": 799.8, "Kr–C": 802.5, "Molière": 861.4}, {"distance_Å": 0.45, "r²SCAN": 583.6, "LDA": 580.2, "PBE0": 583.4, "ωB97M-V": 584.0, "Hartree–Fock": 585.6, "MP2": 583.4, "CCSD(T)": 583.7, "ZBL": 585.0, "Kr–C": 588.6, "Molière": 654.5}, {"distance_Å": 0.5, "r²SCAN": 442.1, "LDA": 438.6, "PBE0": 441.9, "ωB97M-V": 442.5, "Hartree–Fock": 444.2, "MP2": 441.9, "CCSD(T)": 442.2, "ZBL": 437.0, "Kr–C": 440.2, "Molière": 506.6}, {"distance_Å": 0.6, "r²SCAN": 266.3, "LDA": 263.4, "PBE0": 266.5, "ωB97M-V": 267.3, "Hartree–Fock": 269.5, "MP2": 267.1, "CCSD(T)": 267.5, "ZBL": 256.5, "Kr–C": 257.9, "Molière": 315.7}, {"distance_Å": 0.7, "r²SCAN": 160.7, "LDA": 158.5, "PBE0": 160.9, "ωB97M-V": 161.5, "Hartree–Fock": 163.2, "MP2": 161.0, "CCSD(T)": 161.6, "ZBL": 158.5, "Kr–C": 158.8, "Molière": 203.9}, {"distance_Å": 0.8, "r²SCAN": 98.32, "LDA": 96.69, "PBE0": 98.51, "ωB97M-V": 99.01, "Hartree–Fock": 100.1, "MP2": 98.33, "CCSD(T)": 98.94, "ZBL": 101.7, "Kr–C": 101.5, "Molière": 134.9}, {"distance_Å": 0.9, "r²SCAN": 61.97, "LDA": 60.75, "PBE0": 62.24, "ωB97M-V": 62.68, "Hartree–Fock": 63.45, "MP2": 61.96, "CCSD(T)": 62.57, "ZBL": 67.25, "Kr–C": 66.87, "Molière": 90.76}, {"distance_Å": 1.0, "r²SCAN": 40.37, "LDA": 39.43, "PBE0": 40.71, "ωB97M-V": 41.12, "Hartree–Fock": 41.75, "MP2": 40.41, "CCSD(T)": 41.02, "ZBL": 45.53, "Kr–C": 45.09, "Molière": 61.89}, {"distance_Å": 1.1, "r²SCAN": 27.04, "LDA": 26.29, "PBE0": 27.4, "ωB97M-V": 27.83, "Hartree–Fock": 28.37, "MP2": 27.13, "CCSD(T)": 27.74, "ZBL": 31.43, "Kr–C": 30.97, "Molière": 42.64}, {"distance_Å": 1.2, "r²SCAN": 18.42, "LDA": 17.81, "PBE0": 18.81, "ωB97M-V": 19.25, "Hartree–Fock": 19.74, "MP2": 18.56, "CCSD(T)": 19.17, "ZBL": 22.07, "Kr–C": 21.59, "Molière": 29.62}, {"distance_Å": 1.3, "r²SCAN": 12.62, "LDA": 12.11, "PBE0": 13.01, "ωB97M-V": 13.48, "Hartree–Fock": 13.92, "MP2": 12.81, "CCSD(T)": 13.38, "ZBL": 15.72, "Kr–C": 15.22, "Molière": 20.73}, {"distance_Å": 1.4, "r²SCAN": 8.592, "LDA": 8.161, "PBE0": 8.982, "ωB97M-V": 9.484, "Hartree–Fock": 9.85, "MP2": 8.847, "CCSD(T)": 9.389, "ZBL": 11.36, "Kr–C": 10.83, "Molière": 14.59}, {"distance_Å": 1.5, "r²SCAN": 5.748, "LDA": 5.392, "PBE0": 6.135, "ωB97M-V": 6.663, "Hartree–Fock": 6.946, "MP2": 6.077, "CCSD(T)": 6.579, "ZBL": 8.305, "Kr–C": 7.77, "Molière": 10.32}, {"distance_Å": 1.6, "r²SCAN": 3.736, "LDA": 3.447, "PBE0": 4.117, "ωB97M-V": 4.669, "Hartree–Fock": 4.855, "MP2": 4.139, "CCSD(T)": 4.59, "ZBL": 6.144, "Kr–C": 5.608, "Molière": 7.334}, {"distance_Å": 1.8, "r²SCAN": 1.365, "LDA": 1.16, "PBE0": 1.738, "ωB97M-V": 2.181, "Hartree–Fock": 2.327, "MP2": 1.892, "CCSD(T)": 2.132, "ZBL": 3.468, "Kr–C": 2.966, "Molière": 3.746}, {"distance_Å": 2.0, "r²SCAN": 0.157, "LDA": -0.227, "PBE0": 0.37, "ωB97M-V": 0.694, "Hartree–Fock": 1.089, "MP2": 0.856, "CCSD(T)": 0.662, "ZBL": 2.031, "Kr–C": 1.592, "Molière": 1.937}, {"distance_Å": 2.2, "r²SCAN": -0.538, "LDA": -0.853, "PBE0": -0.345, "ωB97M-V": -0.014, "Hartree–Fock": 0.3, "MP2": 0.201, "CCSD(T)": -0.037, "ZBL": 1.228, "Kr–C": 0.865, "Molière": 1.012}, {"distance_Å": 2.4, "r²SCAN": -0.791, "LDA": -1.064, "PBE0": -0.622, "ωB97M-V": -0.301, "Hartree–Fock": -0.011, "MP2": -0.148, "CCSD(T)": -0.315, "ZBL": 0.762, "Kr–C": 0.474, "Molière": 0.533}], "closest_approach": {"about": "The turning point of a head-on collision with that energy in the centre-of-mass frame, by interpolating each method's energies.", "values": [{"energy_eV": 1, "distance_Å": {"r²SCAN": 1.848, "LDA": 1.818, "PBE0": 1.893, "ωB97M-V": 1.946, "Hartree–Fock": 2.018, "MP2": 1.966, "CCSD(T)": 1.94, "ZBL": 2.285, "Kr–C": 2.152, "Molière": 2.204}, "formulas'_errors_in_%_of_r²SCAN's_distance": {"ZBL": 23.6, "Kr–C": 16.4, "Molière": 19.2}, "of_the_methods_but_Hartree–Fock": {"spread_in_%_of_r²SCAN's_distance": 8.0, "against_ZBL": "all stop the atoms closer together"}}, {"energy_eV": 3, "distance_Å": {"r²SCAN": 1.648, "LDA": 1.63, "PBE0": 1.679, "ωB97M-V": 1.722, "Hartree–Fock": 1.731, "MP2": 1.682, "CCSD(T)": 1.716, "ZBL": 1.853, "Kr–C": 1.796, "Molière": 1.867}, "formulas'_errors_in_%_of_r²SCAN's_distance": {"ZBL": 12.4, "Kr–C": 9.0, "Molière": 13.3}, "of_the_methods_but_Hartree–Fock": {"spread_in_%_of_r²SCAN's_distance": 5.6, "against_ZBL": "all stop the atoms closer together"}}, {"energy_eV": 10, "distance_Å": {"r²SCAN": 1.361, "LDA": 1.349, "PBE0": 1.371, "ωB97M-V": 1.385, "Hartree–Fock": 1.396, "MP2": 1.367, "CCSD(T)": 1.382, "ZBL": 1.44, "Kr–C": 1.424, "Molière": 1.509}, "formulas'_errors_in_%_of_r²SCAN's_distance": {"ZBL": 5.8, "Kr–C": 4.6, "Molière": 10.9}, "of_the_methods_but_Hartree–Fock": {"spread_in_%_of_r²SCAN's_distance": 2.6, "against_ZBL": "all stop the atoms closer together"}}, {"energy_eV": 30, "distance_Å": {"r²SCAN": 1.074, "LDA": 1.067, "PBE0": 1.077, "ωB97M-V": 1.08, "Hartree–Fock": 1.085, "MP2": 1.074, "CCSD(T)": 1.079, "ZBL": 1.113, "Kr–C": 1.109, "Molière": 1.196}, "formulas'_errors_in_%_of_r²SCAN's_distance": {"ZBL": 3.7, "Kr–C": 3.3, "Molière": 11.5}, "of_the_methods_but_Hartree–Fock": {"spread_in_%_of_r²SCAN's_distance": 1.3, "against_ZBL": "all stop the atoms closer together"}}, {"energy_eV": 100, "distance_Å": {"r²SCAN": 0.796, "LDA": 0.793, "PBE0": 0.797, "ωB97M-V": 0.798, "Hartree–Fock": 0.8, "MP2": 0.796, "CCSD(T)": 0.798, "ZBL": 0.804, "Kr–C": 0.804, "Molière": 0.875}, "formulas'_errors_in_%_of_r²SCAN's_distance": {"ZBL": 0.9, "Kr–C": 0.9, "Molière": 9.9}, "of_the_methods_but_Hartree–Fock": {"spread_in_%_of_r²SCAN's_distance": 0.6, "against_ZBL": "all stop the atoms closer together"}}, {"energy_eV": 300, "distance_Å": {"r²SCAN": 0.576, "LDA": 0.574, "PBE0": 0.576, "ωB97M-V": 0.577, "Hartree–Fock": 0.578, "MP2": 0.577, "CCSD(T)": 0.577, "ZBL": 0.569, "Kr–C": 0.571, "Molière": 0.611}, "formulas'_errors_in_%_of_r²SCAN's_distance": {"ZBL": -1.2, "Kr–C": -0.9, "Molière": 6.1}, "of_the_methods_but_Hartree–Fock": {"spread_in_%_of_r²SCAN's_distance": 0.5, "against_ZBL": "all stop the atoms farther apart"}}, {"energy_eV": 1000, "distance_Å": {"r²SCAN": 0.3658, "LDA": 0.3653, "PBE0": 0.3658, "ωB97M-V": 0.3658, "Hartree–Fock": 0.3662, "MP2": 0.3658, "CCSD(T)": 0.3658, "ZBL": 0.3665, "Kr–C": 0.3666, "Molière": 0.3745}, "formulas'_errors_in_%_of_r²SCAN's_distance": {"ZBL": 0.2, "Kr–C": 0.2, "Molière": 2.4}, "of_the_methods_but_Hartree–Fock": {"spread_in_%_of_r²SCAN's_distance": 0.2, "against_ZBL": "all stop the atoms closer together"}}, {"energy_eV": 3000, "distance_Å": {"r²SCAN": 0.2279, "LDA": 0.2277, "PBE0": 0.2279, "ωB97M-V": 0.228, "Hartree–Fock": 0.2282, "MP2": 0.228, "CCSD(T)": 0.228, "ZBL": 0.2272, "Kr–C": 0.2252, "Molière": 0.2221}, "formulas'_errors_in_%_of_r²SCAN's_distance": {"ZBL": -0.3, "Kr–C": -1.2, "Molière": -2.6}, "of_the_methods_but_Hartree–Fock": {"spread_in_%_of_r²SCAN's_distance": 0.1, "against_ZBL": "all stop the atoms farther apart"}}]}, "momentum_transfer_cross_section": {"about": "The classical scattering integral of 1 − cos θ over the impact area, at that energy in the centre-of-mass frame, by our own quadrature. A calculated curve counts only where it's positive, so the pair's attraction is left out. The nuclear stopping is the energy that the moving atom loses to one at rest, integrated over the impact area, and so is that area times half its loss in a head-on collision. It's for the elements' mean masses, and leaves out electronic stopping.", "values": [{"energy_eV": 100, "area_Å²": {"r²SCAN": 2.42, "LDA": 2.39, "PBE0": 2.42, "ωB97M-V": 2.43, "Hartree–Fock": 2.44, "MP2": 2.41, "CCSD(T)": 2.42, "ZBL": 2.51, "Kr–C": 2.5, "Molière": 2.96}, "formulas'_errors_in_%_of_r²SCAN's_area": {"ZBL": 3.7, "Kr–C": 3.6, "Molière": 22.7}, "nuclear_stopping": {"Be on In": {"energy_in_the_laboratory_eV": 108, "eV_Å²": {"r²SCAN": 35.2, "ZBL": 36.5}}, "In on Be": {"energy_in_the_laboratory_eV": 1374, "eV_Å²": {"r²SCAN": 448.0, "ZBL": 465.0}}}}, {"energy_eV": 300, "area_Å²": {"r²SCAN": 1.33, "LDA": 1.32, "PBE0": 1.33, "ωB97M-V": 1.33, "Hartree–Fock": 1.34, "MP2": 1.33, "CCSD(T)": 1.33, "ZBL": 1.31, "Kr–C": 1.32, "Molière": 1.54}, "formulas'_errors_in_%_of_r²SCAN's_area": {"ZBL": -1.4, "Kr–C": -1.1, "Molière": 16.1}, "nuclear_stopping": {"Be on In": {"energy_in_the_laboratory_eV": 324, "eV_Å²": {"r²SCAN": 58.1, "ZBL": 57.3}}, "In on Be": {"energy_in_the_laboratory_eV": 4122, "eV_Å²": {"r²SCAN": 740.0, "ZBL": 730.0}}}}, {"energy_eV": 1000, "area_Å²": {"r²SCAN": 0.579, "LDA": 0.576, "PBE0": 0.579, "ωB97M-V": 0.579, "Hartree–Fock": 0.581, "MP2": 0.579, "CCSD(T)": 0.579, "ZBL": 0.576, "Kr–C": 0.578, "Molière": 0.633}, "formulas'_errors_in_%_of_r²SCAN's_area": {"ZBL": -0.5, "Kr–C": -0.1, "Molière": 9.4}, "nuclear_stopping": {"Be on In": {"energy_in_the_laboratory_eV": 1078, "eV_Å²": {"r²SCAN": 84.3, "ZBL": 83.8}}, "In on Be": {"energy_in_the_laboratory_eV": 13740, "eV_Å²": {"r²SCAN": 1070.0, "ZBL": 1070.0}}}}, {"energy_eV": 3000, "area_Å²": {"r²SCAN": 0.241, "LDA": 0.24, "PBE0": 0.241, "ωB97M-V": 0.241, "Hartree–Fock": 0.241, "MP2": 0.241, "CCSD(T)": 0.241, "ZBL": 0.239, "Kr–C": 0.237, "Molière": 0.24}, "formulas'_errors_in_%_of_r²SCAN's_area": {"ZBL": -0.7, "Kr–C": -1.4, "Molière": -0.5}, "nuclear_stopping": {"Be on In": {"energy_in_the_laboratory_eV": 3235, "eV_Å²": {"r²SCAN": 105.0, "ZBL": 104.0}}, "In on Be": {"energy_in_the_laboratory_eV": 41221, "eV_Å²": {"r²SCAN": 1340.0, "ZBL": 1330.0}}}}]}, "electronic_states": {"about": "In r²SCAN. The screening is the energy as a share of the bare nuclei's repulsion. The spin is the excess of electrons with one spin over those with the other, or 2S. Where S² is well over S(S + 1), the determinant mixes several spin states, and its spin needn't be the true ground state's. Other methods' spins are given where their lowest configuration's differs. A dipole is positive if the second atom's end is. The next configuration's energy is over the lowest's, and is given only where one that was run lies within 1 eV. It has to differ in its numbers of σ, π, δ or φ electrons, or of doubly filled orbitals.", "values": [{"distance_Å": 0.125, "screening": 0.397, "electrons": "22 σ, 23 π, 8 δ", "spin": 1, "S²": 0.76, "highest_filled_level_eV": -6.35, "dipole_D": -0.33, "starts_tried": 5}, {"distance_Å": 0.15, "screening": 0.347, "electrons": "22 σ, 23 π, 8 δ", "spin": 1, "S²": 0.76, "highest_filled_level_eV": -6.32, "dipole_D": -0.35, "starts_tried": 6}, {"distance_Å": 0.2, "screening": 0.275, "electrons": "22 σ, 23 π, 8 δ", "spin": 1, "S²": 0.76, "highest_filled_level_eV": -5.63, "dipole_D": -0.12, "starts_tried": 9}, {"distance_Å": 0.25, "screening": 0.219, "electrons": "22 σ, 23 π, 8 δ", "spin": 1, "S²": 0.76, "highest_filled_level_eV": -4.88, "dipole_D": 0.1, "next_configuration_eV": 0.27, "starts_tried": 9}, {"distance_Å": 0.3, "screening": 0.174, "electrons": "22 σ, 23 π, 8 δ", "spin": 1, "S²": 0.76, "highest_filled_level_eV": -4.88, "dipole_D": -0.06, "next_configuration_eV": 0.7, "starts_tried": 9}, {"distance_Å": 0.35, "screening": 0.139, "electrons": "22 σ, 23 π, 8 δ", "spin": 1, "S²": 0.76, "highest_filled_level_eV": -5.0, "dipole_D": -0.26, "starts_tried": 9}, {"distance_Å": 0.4, "screening": 0.113, "electrons": "22 σ, 23 π, 8 δ", "spin": 1, "S²": 0.76, "highest_filled_level_eV": -5.14, "dipole_D": -0.43, "starts_tried": 8}, {"distance_Å": 0.45, "screening": 0.0931, "electrons": "22 σ, 23 π, 8 δ", "spin": 1, "S²": 0.76, "highest_filled_level_eV": -5.27, "dipole_D": -0.59, "starts_tried": 8}, {"distance_Å": 0.5, "screening": 0.0783, "electrons": "22 σ, 23 π, 8 δ", "spin": 1, "S²": 0.76, "highest_filled_level_eV": -5.4, "dipole_D": -0.87, "starts_tried": 9}, {"distance_Å": 0.6, "screening": 0.0566, "electrons": "23 σ, 22 π, 8 δ", "spin": 3, "S²": 3.76, "highest_filled_level_eV": -4.89, "dipole_D": -1.27, "next_configuration_eV": 0.59, "starts_tried": 12}, {"distance_Å": 0.7, "screening": 0.0399, "electrons": "23 σ, 22 π, 8 δ", "spin": 3, "S²": 3.76, "highest_filled_level_eV": -5.93, "dipole_D": -0.5, "starts_tried": 11}, {"distance_Å": 0.8, "screening": 0.0279, "electrons": "23 σ, 22 π, 8 δ", "spin": 3, "S²": 3.75, "highest_filled_level_eV": -5.79, "dipole_D": 0.04, "starts_tried": 11}, {"distance_Å": 0.9, "screening": 0.0198, "electrons": "23 σ, 22 π, 8 δ", "spin": 3, "S²": 3.75, "highest_filled_level_eV": -5.76, "dipole_D": 0.26, "starts_tried": 11}, {"distance_Å": 1.0, "screening": 0.0143, "electrons": "23 σ, 22 π, 8 δ", "spin": 3, "S²": 3.75, "highest_filled_level_eV": -5.73, "dipole_D": 0.43, "starts_tried": 11}, {"distance_Å": 1.1, "screening": 0.0105, "electrons": "23 σ, 22 π, 8 δ", "spin": 3, "S²": 3.75, "highest_filled_level_eV": -5.66, "dipole_D": 0.56, "starts_tried": 11}, {"distance_Å": 1.2, "screening": 0.00783, "electrons": "23 σ, 22 π, 8 δ", "spin": 3, "S²": 3.75, "highest_filled_level_eV": -5.55, "dipole_D": 0.63, "starts_tried": 11}, {"distance_Å": 1.3, "screening": 0.00581, "electrons": "23 σ, 22 π, 8 δ", "spin": 3, "S²": 3.76, "highest_filled_level_eV": -5.41, "dipole_D": 0.63, "starts_tried": 12}, {"distance_Å": 1.4, "screening": 0.00426, "electrons": "23 σ, 22 π, 8 δ", "spin": 3, "S²": 3.76, "highest_filled_level_eV": -5.24, "dipole_D": 0.56, "starts_tried": 12}, {"distance_Å": 1.5, "screening": 0.00305, "electrons": "23 σ, 22 π, 8 δ", "spin": 3, "S²": 3.76, "highest_filled_level_eV": -5.07, "dipole_D": 0.45, "starts_tried": 12}, {"distance_Å": 1.6, "screening": 0.00212, "electrons": "23 σ, 22 π, 8 δ", "spin": 3, "S²": 3.76, "highest_filled_level_eV": -4.9, "dipole_D": 0.33, "next_configuration_eV": 0.81, "starts_tried": 12}, {"distance_Å": 1.8, "screening": 0.000871, "electrons": "23 σ, 22 π, 8 δ", "spin": 3, "S²": 3.76, "highest_filled_level_eV": -4.61, "dipole_D": 0.18, "spin_in_other_methods": {"LDA": 1, "ωB97M-V": 1, "CCSD(T)": 1}, "next_configuration_eV": 0.29, "starts_tried": 14}, {"distance_Å": 2.0, "screening": 0.000111, "electrons": "24 σ, 21 π, 8 δ", "spin": 1, "S²": 0.97, "highest_filled_level_eV": -4.3, "dipole_D": -0.11, "next_configuration_eV": 0.19, "starts_tried": 13}, {"distance_Å": 2.2, "screening": -0.00042, "electrons": "24 σ, 21 π, 8 δ", "spin": 1, "S²": 0.95, "highest_filled_level_eV": -4.04, "dipole_D": -0.02, "next_configuration_eV": 0.61, "starts_tried": 12}, {"distance_Å": 2.4, "screening": -0.000673, "electrons": "24 σ, 21 π, 8 δ", "spin": 1, "S²": 0.92, "highest_filled_level_eV": -3.83, "dipole_D": 0.13, "next_configuration_eV": 0.4, "starts_tried": 13}]}, "convergence_with_the_basis": [{"distance_Å": 0.25, "r²SCAN_eV": {"double_zeta": 2480.2, "triple_zeta": 2474.9, "quadruple_zeta": 2474.2}, "triple_over_quadruple_in_%": 0.0}, {"distance_Å": 0.6, "r²SCAN_eV": {"double_zeta": 268.8, "triple_zeta": 266.3, "quadruple_zeta": 265.9}, "triple_over_quadruple_in_%": 0.1}, {"distance_Å": 1.1, "r²SCAN_eV": {"double_zeta": 27.5, "triple_zeta": 27.04, "quadruple_zeta": 26.97}, "triple_over_quadruple_in_%": 0.3}, {"distance_Å": 1.6, "r²SCAN_eV": {"double_zeta": 3.824, "triple_zeta": 3.736, "quadruple_zeta": 3.716}, "triple_over_quadruple_in_%": 0.5}], "against_VASP": {"about": "How close VASP's PAW files can come. These are other runs than those above: r²SCAN without spin and with Fermi smearing of 0.3 eV, for the pair and its atoms, so that both codes treat spin and occupations alike. The values are free energies. VASP had its PBE-made files, a cubic box of 11 Å and the stated cutoff. Its error is against PySCF with all electrons, and includes those of its frozen cores, its overlapping spheres, its cutoff and its box, and that of PySCF's basis. The box's reached 3.5% in tests with Cs, at 3 eV. VASP's error is given as a percentage only where the all-electron repulsion is over 3 eV. A null is a run that didn't converge or finish, as VASP's may not where its spheres overlap far.", "values": [{"distance_Å": 0.6, "all_electrons_eV": 266.8, "VASP_eV": {"Be and In at 400 eV": 81.85, "Be_sv and In_d at 400 eV": 203.4, "Be_sv_GW and In_sv_GW at 900 eV": 317.4}, "error_in_%": {"Be and In at 400 eV": -69.3, "Be_sv and In_d at 400 eV": -23.8, "Be_sv_GW and In_sv_GW at 900 eV": 18.9}}, {"distance_Å": 0.7, "all_electrons_eV": 161.7, "VASP_eV": {"Be and In at 400 eV": 62.33, "Be_sv and In_d at 400 eV": 117.7, "Be_sv_GW and In_sv_GW at 900 eV": 178.5}, "error_in_%": {"Be and In at 400 eV": -61.5, "Be_sv and In_d at 400 eV": -27.2, "Be_sv_GW and In_sv_GW at 900 eV": 10.4}}, {"distance_Å": 0.8, "all_electrons_eV": 99.23, "VASP_eV": {"Be and In at 400 eV": 47.95, "Be_sv and In_d at 400 eV": 72.19, "Be_sv_GW and In_sv_GW at 900 eV": 105.1}, "error_in_%": {"Be and In at 400 eV": -51.7, "Be_sv and In_d at 400 eV": -27.2, "Be_sv_GW and In_sv_GW at 900 eV": 6.0}}, {"distance_Å": 0.9, "all_electrons_eV": 62.88, "VASP_eV": {"Be and In at 400 eV": 37.09, "Be_sv and In_d at 400 eV": 44.91, "Be_sv_GW and In_sv_GW at 900 eV": 65.23}, "error_in_%": {"Be and In at 400 eV": -41.0, "Be_sv and In_d at 400 eV": -28.6, "Be_sv_GW and In_sv_GW at 900 eV": 3.7}}, {"distance_Å": 1.0, "all_electrons_eV": 41.28, "VASP_eV": {"Be and In at 400 eV": 28.75, "Be_sv and In_d at 400 eV": 30.57, "Be_sv_GW and In_sv_GW at 900 eV": 42.26}, "error_in_%": {"Be and In at 400 eV": -30.4, "Be_sv and In_d at 400 eV": -26.0, "Be_sv_GW and In_sv_GW at 900 eV": 2.4}}, {"distance_Å": 1.1, "all_electrons_eV": 27.96, "VASP_eV": {"Be and In at 400 eV": 22.24, "Be_sv and In_d at 400 eV": 22.98, "Be_sv_GW and In_sv_GW at 900 eV": 28.44}, "error_in_%": {"Be and In at 400 eV": -20.5, "Be_sv and In_d at 400 eV": -17.8, "Be_sv_GW and In_sv_GW at 900 eV": 1.7}}, {"distance_Å": 1.2, "all_electrons_eV": 19.35, "VASP_eV": {"Be and In at 400 eV": 17.07, "Be_sv and In_d at 400 eV": 17.98, "Be_sv_GW and In_sv_GW at 900 eV": 19.65}, "error_in_%": {"Be and In at 400 eV": -11.8, "Be_sv and In_d at 400 eV": -7.1, "Be_sv_GW and In_sv_GW at 900 eV": 1.6}}, {"distance_Å": 1.3, "all_electrons_eV": 13.54, "VASP_eV": {"Be and In at 400 eV": 12.94, "Be_sv and In_d at 400 eV": 13.78, "Be_sv_GW and In_sv_GW at 900 eV": 13.72}, "error_in_%": {"Be and In at 400 eV": -4.5, "Be_sv and In_d at 400 eV": 1.7, "Be_sv_GW and In_sv_GW at 900 eV": 1.3}}, {"distance_Å": 1.4, "all_electrons_eV": 9.482, "VASP_eV": {"Be and In at 400 eV": 9.602, "Be_sv and In_d at 400 eV": 10.05, "Be_sv_GW and In_sv_GW at 900 eV": 9.565}, "error_in_%": {"Be and In at 400 eV": 1.3, "Be_sv and In_d at 400 eV": 6.0, "Be_sv_GW and In_sv_GW at 900 eV": 0.9}}, {"distance_Å": 1.5, "all_electrons_eV": 6.56, "VASP_eV": {"Be and In at 400 eV": 6.93, "Be_sv and In_d at 400 eV": 6.95, "Be_sv_GW and In_sv_GW at 900 eV": 6.59}, "error_in_%": {"Be and In at 400 eV": 5.6, "Be_sv and In_d at 400 eV": 5.9, "Be_sv_GW and In_sv_GW at 900 eV": 0.5}}, {"distance_Å": 1.6, "all_electrons_eV": 4.42, "VASP_eV": {"Be and In at 400 eV": 4.821, "Be_sv and In_d at 400 eV": 4.6, "Be_sv_GW and In_sv_GW at 900 eV": 4.427}, "error_in_%": {"Be and In at 400 eV": 9.1, "Be_sv and In_d at 400 eV": 4.1, "Be_sv_GW and In_sv_GW at 900 eV": 0.1}}, {"distance_Å": 1.8, "all_electrons_eV": 1.678, "VASP_eV": {"Be and In at 400 eV": 1.956, "Be_sv and In_d at 400 eV": 1.698, "Be_sv_GW and In_sv_GW at 900 eV": 1.678}}]}, "run_times": ["a free atom's levels in PySCF, in r²SCAN and then Hartree–Fock, to choose its frozen core, 2 runs (1 atoms): 2 to 3 s each on 16 vCPUs (AMD EPYC).", "all-electron runs of a free atom in PySCF: a search of its configurations in r²SCAN, and then LDA, PBE0, ωB97M-V, Hartree–Fock, MP2 and CCSD(T), 2 runs (1 atoms): 8 to 30 s each on 16 vCPUs (AMD EPYC, Intel Xeon).", "all-electron runs of the pair at each distance in PySCF: a search of its configurations in r²SCAN, and then LDA, PBE0, ωB97M-V, Hartree–Fock, MP2 and CCSD(T) (2 atoms): 1,300 s on 32 vCPUs (Intel Xeon).", "a search of the pair's configurations, in all-electron Hartree–Fock in PySCF (2 atoms): 399 s on 16 vCPUs (AMD EPYC).", "all-electron r²SCAN single points without spin in PySCF, of the pair and its atoms (2 atoms): 62 s on 16 vCPUs (AMD EPYC)."]}